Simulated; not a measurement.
{"formula": "Sc2Mg2Ag2AuZn", "space_group": "P-4m2", "property": "electric field gradients and quadrupole couplings", "method": {"name": "r²SCAN", "program": "dft", "known_error": "In our tests on 74 crystals, 83 quadrupole couplings of various elements lay typically 10% from the measured ones, and within 25% four times in five, though small ones can be far off."}, "notes": ["Spin–orbit coupling is left out, which can move the gradients at and beside Au. In our tests it moved some heavy elements' by next to nothing, and Bi's in Bi₂Se₃ by over half."], "caution": "Some of these results are doubtful; see the notes after them.", "structure": {"cell": {"a": 4.701, "c": 6.661}, "sites": [["Sc", "2g", 0, 0.5, 0.249], ["Mg", "2g", 0, 0.5, 0.7487], ["Ag", "1a", 0, 0, 0], ["Ag", "1c", 0.5, 0.5, 0.5], ["Au", "1b", 0.5, 0.5, 0], ["Zn", "1d", 0, 0, 0.5]], "relaxed_in": "r²SCAN", "starting_structure": "a calculated one from the Open Quantum Materials Database"}, "values": {"sites": null}, "ground_state": {"method": "r²SCAN", "program": "dft", "energy_above_hull_meV_per_atom": 15, "magnetic_order": "none"}, "notes_on_the_results": {"notes": ["The gradients are for atoms at rest. Vzz is the tensor's principal value of largest size, in 10²¹ V/m², and η its asymmetry. C_Q is the size of eQVzz/h, for ¹⁹⁷Au, which has spin 3/2 and Q = +547 mb (Stone, IAEA, INDC(NDS)-0833, 2021). A site's number counts its element's sites in the structure's order. None is given as a value, since a gradient at Au didn't settle.", "The gradient at Au didn't settle, since its Vzz of about +0.77 changes by 0.46 on a coarser mesh of k-points.", "Vzz at other sites: Sc +0.72 (with η = 0.99, so of unsure sign), Mg +0.16 (with η = 0.85, so of unsure sign), Ag1 −2.34, Ag2 +2.11, Zn −0.17.", "At another element's site that isn't called unsure, a coarser mesh of k-points may change the gradient by up to a quarter, or by 0.04 × 10²¹ V/m² where it is small."]}, "run_times": {"this_property": ["r²SCAN single point with electric field gradients (8 atoms, 2,592 k-points, 800 eV cutoff): 68 s on 16 vCPUs (AMD EPYC).", "r²SCAN single point with electric field gradients (8 atoms, 1,280 k-points, 800 eV cutoff): 1.9 min on 4 vCPUs (AMD EPYC).", "Together these used 26 vCPU-minutes."]}}